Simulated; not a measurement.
{"formula": "C30H22N4O8", "space_group": "P-1", "property": "relaxed structure and formation energy", "method": {"name": "r²SCAN+rVV10", "program": "dft", "known_error": "On molecular and organic crystals with hydrogen in our tests, none with a Hubbard U, it put 14 formation energies 0.1 eV per atom below their measured enthalpies, and made volumes 5% too small, on average. Its competing phases and elements may have used any of our builds. Put on one zero, their energies agreed within 0.13 meV per atom in nine of ten, but about one magnetic run in fifty ended in another state."}, "notes": ["The hull is built from a list of measured and predicted phases of these elements, in the same method. Most of those were relaxed by a learned potential and then loosely by DFT, which in a few left the potential's cell as it was.", "The formation energy leaves out zero-point energy, which matters with so much hydrogen, and in our tests those of compounds rich in N–H bonds lay 0.06 to 0.19 eV per atom below their measured enthalpies.", "The cohesive energy is relative to free atoms, and not to free molecules.", "An organic compound can lie far above the hull and still keep, since its bonds change only over high barriers.", "The groups are judged by their atoms' distances, and leave out bonds to metals.", "A label such as C1 counts that element's sites, in the structure's order.", "The formation energy is relative to graphite, H₂ molecules, O₂ molecules and N₂ molecules.", "Our list of phases has no other structure of this formula, so none was compared.", "In a crystal of molecules, the gap in r²SCAN+rVV10 was typically 35 to 45% narrower than by G₀W₀ in our tests."], "values": {"formation_energy_eV_per_atom": -0.25, "energy_above_hull_meV_per_atom": 215, "cohesive_energy_eV_per_atom": 5.32, "band_gap_eV": 2.46, "gap_is_direct": false, "least_direct_gap_eV": 2.5, "density_g_per_cm3": 1.59, "volume_Å3_per_atom": 9.25, "magnetic_order": "none", "covalent_groups_of_non_metals_per_formula_unit": {"C10H4O8": 1, "C10H9N2": 2}, "dimensions_of_bonding": 0, "is_polar": false, "nearest_neighbours_Å": {"H–O": 1.05, "C–H": 1.08, "H–N": 1.1, "C–O": 1.22, "C–N": 1.33, "C–C": 1.38}, "neighbours": {"C1, C2, C10 and C11": "3 C at 1.39 to 1.51 Å", "C3, C8, C12 and C15": "1 H at 1.08 to 1.09 Å, 1 N at 1.33 to 1.34 Å and 1 C at 1.38 to 1.39 Å (N–C–C 120 to 123°)", "C4, C6, C7, C13 and C14": "1 H at 1.08 to 1.09 Å and 2 C at 1.38 to 1.40 Å (C–C–C 119 to 120°)", "C5 and C9": "2 O at 1.22 to 1.31 Å (125 to 126° apart) and 1 C at 1.50 to 1.51 Å", "H1, H2, H3, H4, H7, H8, H9, H10 and H11": "1 C at 1.08 to 1.09 Å", "H5": "1 N at 1.10 Å, facing 1 O at 1.46 Å (N–H···O 171°)", "H6": "1 O at 1.05 Å, facing 1 N at 1.56 Å (O–H···N 170°)", "O1, O2 and O4": "1 C at 1.22 to 1.27 Å", "O3": "1 H at 1.05 Å and 1 C at 1.31 Å", "N1": "1 H at 1.10 Å and 2 C at 1.33 and 1.34 Å (C–N–C 121°)", "N2": "2 C at 1.34 Å (118° apart)"}, "lowest_mixture_of_other_formulas": [{"formula": "C", "share_of_atoms": 0.445}, {"formula": "(NH4)2CO3·H2O", "space_group": "Pnma", "share_of_atoms": 0.398, "formation_energy_eV_per_atom": -0.855, "structure_is_from": "OQMD"}, {"formula": "NH3·H2O", "space_group": "Pbca", "share_of_atoms": 0.109, "formation_energy_eV_per_atom": -0.675}, {"formula": "H2O", "space_group": "R-3", "share_of_atoms": 0.047, "formation_energy_eV_per_atom": -1.067, "structure_is_from": "the Materials Project"}], "energy_above_that_mixture_meV_per_atom": 215}, "structure": {"cell": {"a": 7.255, "b": 9.315, "c": 9.998, "alpha": 66.59, "beta": 73.66, "gamma": 78.54}, "sites": [["C", "2i", 0.0875, 0.0787, 0.351], ["C", "2i", 0.11, 0.9404, 0.6087], ["C", "2i", 0.1343, 0.7828, 0.2138], ["C", "2i", 0.1537, 0.6933, 0.3577], ["C", "2i", 0.1744, 0.1763, 0.193], ["C", "2i", 0.1965, 0.0187, 0.4595], ["C", "2i", 0.2023, 0.5029, 0.6604], ["C", "2i", 0.226, 0.4097, 0.803], ["C", "2i", 0.2261, 0.8831, 0.7273], ["C", "2i", 0.2539, 0.5428, 0.3902], ["C", "2i", 0.277, 0.4459, 0.5439], ["C", "2i", 0.3043, 0.5823, 0.1308], ["C", "2i", 0.3291, 0.4875, 0.2723], ["C", "2i", 0.3736, 0.2942, 0.5792], ["C", "2i", 0.3902, 0.2085, 0.7256], ["H", "2i", 0.0573, 0.8994, 0.1826], ["H", "2i", 0.0895, 0.7433, 0.4431], ["H", "2i", 0.1238, 0.6177, 0.6454], ["H", "2i", 0.1673, 0.4504, 0.8955], ["H", "2i", 0.1918, 0.7992, 0.9904], ["H", "2i", 0.3236, 0.1685, 0.0029], ["H", "2i", 0.3485, 0.0363, 0.4286], ["H", "2i", 0.3542, 0.545, 0.0361], ["H", "2i", 0.4073, 0.3723, 0.2877], ["H", "2i", 0.4392, 0.242, 0.4951], ["H", "2i", 0.4637, 0.0905, 0.7565], ["O", "2i", 0.1259, 0.3174, 0.1439], ["O", "2i", 0.1331, 0.8964, 0.8511], ["O", "2i", 0.303, 0.0993, 0.1175], ["O", "2i", 0.3979, 0.831, 0.6976], ["N", "2i", 0.2111, 0.7262, 0.104], ["N", "2i", 0.3187, 0.2649, 0.8358]], "relaxed_in": "r²SCAN+rVV10", "before_relaxation": {"source": "a measured one from the Crystallography Open Database", "space_group": "P-1", "cell": {"a": 7.356, "b": 9.586, "c": 10.148, "alpha": 65.2, "beta": 72.7, "gamma": 77.1}, "sites": [["C", "2i", 0.0867, 0.0809, 0.351], ["C", "2i", 0.1087, 0.9405, 0.6086], ["C", "2i", 0.145, 0.7834, 0.2059], ["C", "2i", 0.1634, 0.6951, 0.3509], ["C", "2i", 0.174, 0.1789, 0.1927], ["C", "2i", 0.1944, 0.0208, 0.4594], ["C", "2i", 0.1981, 0.5018, 0.6574], ["C", "2i", 0.2222, 0.4092, 0.8006], ["C", "2i", 0.2249, 0.8815, 0.7257], ["C", "2i", 0.2551, 0.5435, 0.3872], ["C", "2i", 0.2766, 0.4462, 0.5423], ["C", "2i", 0.3006, 0.5813, 0.1299], ["C", "2i", 0.3246, 0.4868, 0.2724], ["C", "2i", 0.3753, 0.2966, 0.5793], ["C", "2i", 0.3919, 0.2111, 0.726], ["H", "2i", 0.0749, 0.9018, 0.1727], ["H", "2i", 0.1052, 0.7482, 0.4329], ["H", "2i", 0.1186, 0.6148, 0.641], ["H", "2i", 0.1618, 0.4488, 0.8925], ["H", "2i", 0.19, 0.8049, 0.9746], ["H", "2i", 0.3232, 0.1725, 0.0012], ["H", "2i", 0.3455, 0.0387, 0.4279], ["H", "2i", 0.3462, 0.5402, 0.039], ["H", "2i", 0.3964, 0.3697, 0.2911], ["H", "2i", 0.4421, 0.2458, 0.4957], ["H", "2i", 0.4661, 0.0943, 0.7582], ["O", "2i", 0.1249, 0.3177, 0.1438], ["O", "2i", 0.1295, 0.8911, 0.8507], ["O", "2i", 0.3029, 0.1037, 0.1179], ["O", "2i", 0.3959, 0.8322, 0.6959], ["N", "2i", 0.2147, 0.7262, 0.0982], ["N", "2i", 0.3179, 0.2663, 0.8351]]}}, "measured": ["Measured at 20 K: a = 7.356 Å, b = 9.586 Å, c = 10.148 Å, α = 65.20°, β = 72.70° and γ = 77.10° (Cowan et al., Acta Crystallographica B, 2003; COD 2104010). The relaxed volume is 3.9% smaller. In the measured cell, the relaxed fractional coordinates put every atom but H within 0.10 Å of its measured place, and every H within 0.15 Å. A measured place of H is often rough, above all where it was found with X-rays, which hardly see H and put it too near the atom that it is bonded to."], "notes_on_the_results": {"notes": ["DFT reaches this structure both by itself and after a learned potential has taken the relaxation's first steps. No distortion of lower symmetry was looked for, except any that an order of spins or orbitals brings, so the crystal may be unstable against one.", "The strongest bonds, judged by their lengths, form separate C₁₀H₄O₈ and C₁₀H₉N₂ groups, and the shortest contact between those is H–O at 1.46 Å. Between atoms other than H it is O–N at 2.55 Å.", "No moments survive from a start with parallel spins.", "The band gap is indirect, from the zone-boundary point k = (0.5, 0, 0) to the zone-boundary point k = (0, 0.5, 0). The least direct gap lies at the zone-boundary point k = (0.5, 0.5, 0). Here k is in the reciprocal axes of the conventional cell."]}, "run_times": {"relaxation_and_ground_state": ["The learned potential PET-MAD, first guess at the structure, which DFT may not use (64 atoms): 32 s on 4 vCPUs (Intel Xeon).", "r²SCAN+rVV10 single point, 2 runs (64 atoms, 3×3×3 k-mesh, spin-polarised): 15 to 19 s each on 16 vCPUs (AMD EPYC).", "r²SCAN+rVV10 relaxation, 5 runs (64 atoms): from 15 s (24 k-points, 2 steps) to 60 s (3×3×3 k-mesh, 16 steps) on 16 vCPUs, summing to 2.4 min.", "r²SCAN+rVV10 single point with band energies, 3 runs (64 atoms, 24 k-points): from 16 s (bands at 30 k-points) to 25 s (bands at 66 k-points) on 16 vCPUs (AMD EPYC), summing to 62 s.", "Together these used 66 vCPU-minutes."]}}